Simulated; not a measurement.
{"formula": "ZrNI", "space_group": "Pmmn", "property": "lattice thermal conductivity", "of": {"temperature_K": 300}, "method": {"name": "harmonic phonons by finite displacements in r²SCAN+rVV10", "program": "Our DFT code for the forces and phonopy 4.13 for the interpolation, with our own scripts for the force constants and sums", "known_error": "In our tests of r²SCAN, 11 of 136 crystals with a measured structure had an imaginary mode, and in 7 crystals whose lowest mode was at 20i to 73i cm⁻¹, VASP's lay within 9 cm⁻¹ of it."}, "notes": ["Wavevectors q are in the reciprocal axes of the conventional cell.", "The values leave out spin–orbit coupling.", "The remaining notes are on the crystal's structure and ground state.", "The gap in r²SCAN+rVV10 is typically 20 to 30% too narrow, by our tests.", "With spin–orbit coupling a gap in r²SCAN+rVV10 is usually too narrow, so it needn't be nearer the real one than the gap without."], "values": {"conductivity_W_per_m_K": null}, "structure": {"origin_choice": 2, "cell": {"a": 3.746, "b": 4.1, "c": 9.475}, "sites": [["Zr", "2a", 0.25, 0.25, 0.0902], ["N", "2b", 0.25, 0.75, 0.0246], ["I", "2b", 0.25, 0.75, 0.6668]], "relaxed_in": "r²SCAN+rVV10", "starting_structure": "a calculated one from the Materials Project"}, "ground_state": {"method": "r²SCAN+rVV10", "program": "our DFT code", "energy_above_hull_meV_per_atom": 0, "magnetic_order": "none"}, "notes_on_the_results": {"notes": ["No conductivity was calculated, since the Boltzmann equation needs every phonon to be real.", "There are imaginary modes at 2 of the 9 wavevectors that were calculated. The lowest calculated mode is 9i cm⁻¹ at q = (1/2, 0, 1/2). It has 100% of its kinetic energy on I, and moves the atoms mostly along b. I moves furthest. So the crystal would probably distort at 0 K, unless zero-point motion prevents it. Heat can make such a structure stable, which harmonic phonons can't show."]}, "run_times": {"this_property": ["Our DFT code, r²SCAN+rVV10 single point, 7 runs (6 atoms, 192 k-points): 11 to 25 s each on 4 vCPUs (AMD EPYC), summing to 2.4 min.", "Our DFT code, r²SCAN+rVV10 single point, 30 runs: from 9 s (12 atoms, 96 k-points) to 29 s (24 atoms, 48 k-points) on 16 vCPUs (AMD EPYC), summing to 7.8 min.", "Our DFT code, r²SCAN DFPT permittivity and Born charges with their ground state (6 atoms, 100 k-points, further k-points of its own for the field's response): 67 s on 4 vCPUs (AMD EPYC).", "phonopy, phonon spectrum and thermal properties from given force constants (6 atoms): 2 s on 4 vCPUs (AMD EPYC).", "phonopy, phonon density of states from given force constants (6 atoms): 2 s on 4 vCPUs (AMD EPYC).", "Together these used 2.3 vCPU-hours."]}}